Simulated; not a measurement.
{"formula": "Pt2Si", "space_group": "I4/mmm", "property": "dilute substitutional solute", "of": {"solute": "Mo"}, "method": {"name": "r²SCAN supercell, relaxed in a fixed cell and corrected for its strain", "program": "our DFT code", "known_error": "In pure non-magnetic metals, plain r²SCAN missed 22 measured heats of solution by 0.13 eV on average and up to 0.5, 32 changes of volume by 0.6 Å³ and up to 3.8, with transition metals' the worst, and 18 bindings with a vacancy by 0.07 eV and up to 0.2, and all three heats at saturation were 0.3 to 0.7 eV too high; no compound was checked."}, "notes": ["One atom of Mo took the place of one of Pt or Si in a supercell of 48 atoms that repeats every 9.9 Å, and the atoms were relaxed in the fixed cell. Each of two unlike sites was calculated.", "No site between the atoms was calculated. Each relaxation kept its starting symmetry, so a lower form with less would have been missed. Zero-point motion and the entropy of vibrations are left out.", "The values leave out spin–orbit coupling."], "structure": {"cell": {"a": 3.945, "c": 5.952}, "sites": [["Pt", "4d", 0, 0.5, 0.25], ["Si", "2a", 0, 0, 0]], "relaxed_in": "r²SCAN", "starting_structure": "a measured one from the Crystallography Open Database"}, "values": {"replaces": "Pt", "heat_of_solution_from_its_element_eV": 0.71, "chemical_potential_of_the_replaced_atom_for_that_heat_from_its_element_eV": -0.92, "heat_of_solution_at_saturation_eV": 1.05, "change_of_volume_Å3_per_solute_atom": 1.8}, "ground_state": {"method": "r²SCAN", "program": "our DFT code", "energy_above_hull_meV_per_atom": 0, "magnetic_order": "none"}, "repeats": [{"of": "a solute", "report": ["Mo as a solute, by VASP in r²SCAN, with the atoms where our DFT code left them, and our DFT code's values in brackets: its heat of solution is 0.71 eV (0.71), its heat at saturation is 1.04 eV (1.05) and it changes the volume by 1.8 Å³ (1.8).", "Only the sites that gave those values were repeated. The repeat keeps the first calculation's atoms and supercell, so it doesn't show whether a lower form was missed, or test the supercell's size. It takes the first calculation's corrections for finer k-points and for the cell's swelling, its bulk modulus, and its chemical potentials as counted from the elements."], "run_times": {"this_calculation": ["Our DFT code, r²SCAN single point (3 atoms, 432 k-points): 3 s on 4 vCPUs (Intel Xeon 6975P-C)."]}}], "notes_on_the_results": {"notes": ["Its heat of solution on Pt is 0.71 eV, counted from bcc Mo (space group Im-3m). That is for the growth of the host that favours the solute most, with a chemical potential, counted from the element at 0 K, of −0.92 eV for Pt, in equilibrium with solid Pt₆Si₅ from the Materials Project. It would be 1.87 eV on Si, in the growth that favours each. So those differences aren't site preferences. In a growth in which the host is poorest in Pt, the Mo prefers the site of Pt to that of Si by 2.57 eV. In a growth in which the host is poorest in Si, the Mo prefers the site of Pt to that of Si by 0.44 eV. At saturation the heat on Pt is 1.05 eV, with chemical potentials, counted from the elements at 0 K, of −0.19 eV for Mo and −0.78 eV for Pt, in equilibrium with solid Mo₃Si from the Materials Project and solid Mo₅Si₃ from the Materials Project. The higher that is, the less dissolves.", "Relaxing moves the nearest atoms: 4 Si by 0.03 Å inwards on average; 4 Pt by 0.04 Å outwards on average. By the cell's stress and the host's bulk modulus, each atom of Mo would swell the crystal by 1.8 Å³, or 12% of a mean atom's volume. The Mo has next to no moment."]}, "run_times": {"this_property": ["Our DFT code, r²SCAN single point, 7 runs: from 9 s (3 atoms, 3,072 k-points) to 2.1 min (48 atoms, 192 k-points, spin-polarised) on 16 vCPUs (AMD EPYC), summing to 6.3 min.", "Our DFT code, r²SCAN relaxation in a fixed cell, 5 runs (48 atoms, 3×3×3 k-mesh): from 22 s (4 steps) to 57 s (spin-polarised, 5 steps) on 16 vCPUs (AMD EPYC), summing to 2.8 min.", "Its runs, timed or not, include those on the perfect crystal, but not any shared ones behind its elements' energies and its competing phases."]}}